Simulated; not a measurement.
{"formula": "RhCuZnIn", "space_group": "F-43m", "property": "optical response and colour of a metal", "method": {"name": "r²SCAN", "program": "dft", "known_error": "In our tests on 21 metals, its reflectance near 633 nm missed the measured one by 4 percentage points in the median, but by 19 to 28 in copper, TiN and AuAl₂, and in an earlier test by 38 in VN."}, "notes": ["The spectrum is that of independent particles, without local fields or spin–orbit coupling. The free electrons' damping isn't calculated, but taken as 0.1 eV. The transitions between bands are smeared by 0.1 eV, and their lifetimes, which would smooth peaks and dips, are left out.", "A reflectance is a flat surface's at normal incidence, and the colour is that of its mirror reflection in daylight. They and ε are means over polarisations. The film is free-standing and has that mean ε, and the sunlight is AM1.5G. The sphere is far smaller than the wavelength, and a value for a range is a mean over photon energy. The dip is the lowest clear local minimum from 390 to 750 nm, and its place is only rough.", "r²SCAN puts the filled d bands of Cu too high, so any transitions from them begin too low, in a true metal by some tenths of an eV.", "The lowest plasmon is taken as the first energy at which ε₁ rises through zero with an ε₂ under 2, or under 5 if that zero is sharp. The strongest peak of energy loss can lie far higher. Over 8 eV ε₁ often grazes zero, so the plasmon can be many eV wide, and another zero could have counted. Its energy hasn't been tested against measurement."], "values": {"unscreened_plasma_energy_of_free_electrons_eV": 7.51, "lowest_plasmon_eV": 12.53, "interband_onset_eV": null, "reflectance_percent": {"450 nm": 29, "550 nm": 50, "633 nm": 55, "650 nm": 57}, "permittivity_at_633_nm": {"ε1": -4.9, "ε2": 8.3}, "dip_in_reflectance": {"wavelength_nm": 440, "reflectance_percent": 28}, "interband_ε2": {"0.5 eV": 36, "0.75 eV": 12, "1 eV": 4.9, "1.25 eV": 2.6, "1.5 eV": 3.5, "2 eV": 7.7, "3 eV": 7.7, "5 eV": 7.3}, "plasmonic_quality_−ε1/ε2_at_633_nm": 0.59, "colour_CIELAB": {"L*": 76, "a*": -2, "b*": 21, "C*": 21}, "sunlight_absorbed_by_an_opaque_piece_percent": 32, "daylight_through_a_10_nm_film_percent": 47, "absorption_of_a_small_sphere_in_water_um2_per_um3": {"400 to 700 nm": 29, "700 to 1350 nm": 5.2}, "mean_interband_ε2_from_800_to_2500_nm": 9.0}, "structure": {"cell": {"a": 6.184}, "sites": [["Rh", "4a", 0, 0, 0], ["Cu", "4b", 0.5, 0.5, 0.5], ["Zn", "4c", 0.25, 0.25, 0.25], ["In", "4d", 0.75, 0.75, 0.75]], "relaxed_in": "r²SCAN", "starting_structure": "a calculated one from the Alexandria database"}, "ground_state": {"method": "r²SCAN", "program": "dft", "energy_above_hull_meV_per_atom": 110, "magnetic_order": "none"}, "notes_on_the_results": {"notes": ["The mean ε₁ first rises through zero at 2.66 eV, but with an ε₂ of 5.8 that is too damped to count as a plasmon. The lowest zero that is sharp, or has little loss, is the plasmon at 12.53 eV.", "Up to 8 eV, the mean ε₂ of the transitions between bands has local peaks of 7.8 at 2.1 eV, 9.7 at 3.4 eV, 10 at 4.4 eV and 12 at 5.9 eV. It is already over 1 at 0.3 eV, the lowest energy that is looked at, so no onset is given. A clear window, in which it stays under 1 just above the plasmon, is looked for only where the plasmon lies under 5 eV.", "Between 0.5 and 5 eV, a small sphere of it in water absorbs with its most prominent peak at 2.54 eV, where its cross-section for each volume is 39 μm² per μm³ and ε is −1.3 + 6.2i. By 5 eV that cross-section has risen further, to 57. The sphere's plasmon needs ε₁ near −3.5 and a small ε₂."]}, "run_times": {"this_property": ["r²SCAN single point with independent-particle optics (4 atoms, 1,024 k-points, 56 bands, k·p interpolation between the k-points): 25 s on 4 vCPUs (AMD EPYC)."]}}